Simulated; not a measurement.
{"material": "amorphous SiO₂/largely crystalline HfO₂ with an oxide layer of 50% In and 50% Zr", "family": "dipole layers between amorphous silica and largely crystalline hafnia", "design": {"dopant": "Zr", "codopant": "In", "share": 50}, "added_cations_1e14_per_cm2": {"In": 3.63, "Zr": 3.63}, "method": "Learned potentials made this structure. NEP89 quenched the two films, and PET-MAD relaxed them, and then, with every mass set to 25 u, melted the middle of the stack at 5000 K, held it at 3200 K for 4.5 ps, cooled it to 1400 K in 9 ps and then to 100 K, and relaxed it. r²SCAN at 500 eV (PAW, Γ point, dipole correction) then relaxed it for up to 12 steps, towards 0.12 eV/Å. Atoms tagged 0 stayed where the potentials put them, and those tagged 2 moved as one body. The undoped stacks' and crystalline oxides' values were calculated beforehand in the DFT code, with the same PAW files. A threshold shift is the vacuum step of a blank, which is the same stack with a layer of HfO₂, less this stack's.", "check_against_measurements": "This method missed its check: for six elements, differences between mean shifts were 0.32 V off, where 0.25 was allowed and predicting no change gives 0.44. That supports a large change's direction, and not its size. The other quantities are unchecked. No measured shift was compared for In. No measured shift was compared for Zr.", "limits": "There is no silicon channel, gate metal or fixed charge, and the layer was put at the interface by hand. The potentials have no explicit long-range electrostatics. PET-MAD's energies favour large dipoles more than r²SCAN's do, so it probably exaggerates differences between layers. The slab's free faces can set its gap. The melt's height is fixed by an assumed volume for each oxide, which the added thickness mostly repeats.", "note": "This is one small glass. Its step scatters from glass to glass by 0.6 to 1.2 V, depending on the layer, so only the mean of many is a prediction. A state's shares are as the DFT code divides it among the atoms, and another division would give other shares.", "zero_of_the_shifts": "The blank only adds HfO₂ to HfO₂, which should shift nothing, yet its vacuum step lies 0.26 ± 0.05 V from that of the stack with no layer, for an unknown cause. So the zero of these shifts is unsure by about that much, and those from the blank were mostly more negative than the measured ones. This layer's mean shift is negative from the blank and positive from the stack with no layer, so the calculation doesn't show which way it moves a threshold.", "threshold_shift_of_all_cells_V": {"mean": -0.121, "standard_error": 0.066, "cells": 128, "mean_from_the_stack_with_no_layer": 0.144}, "r2SCAN": {"vacuum_step_hafnia_less_silica_eV": -1.415, "slab_gap_eV": 3.157, "highest_filled_state_shares": {"Si": 0.01, "O": 0.94, "Hf": 0.04, "In": 0.0, "Zr": 0.0}, "lowest_empty_state_shares": {"Si": 0.06, "O": 0.52, "Hf": 0.01, "In": 0.4, "Zr": 0.02}, "threshold_shift_V": -0.19, "largest_force_left_eV_per_angstrom": 0.098, "dopants": {"In": {"effective_coordination_number": 4.42, "oxygen_bond_angstrom": 2.101, "share_of_its_oxygens_on_Si": 0.5, "share_of_its_oxygens_on_Hf": 0.56}, "Zr": {"effective_coordination_number": 4.98, "oxygen_bond_angstrom": 2.062, "share_of_its_oxygens_on_Si": 0.53, "share_of_its_oxygens_on_Hf": 0.58}}, "Si_O_Si_bridges": 37, "oxygens_on_one_Si": 22, "O_O_bonds": 0}, "structure_from_the_learned_potentials": {"cell_angstrom": [10.5, 10.5, 29.0], "elements": "Si Si O O Si O O Si O Si Si Si O O O O Si Si O O O O Si O O O O O Si O Si O O O O O Si O Si O Si O O O O O O O O O Si O Si Si Si Si O Si O O O O O Si Si O O O O O O Si O Hf O Hf O O O O O O O O O Hf O Hf Hf O O O O O O Hf Hf O Hf Hf O O O O O O Hf Hf O Hf Hf Hf O O Hf O Hf O O Hf O Hf O O Hf Hf O Hf O O O O O O Hf O O O O Hf O Hf O O In O Zr O O O Zr O O O O In O In Zr O Zr O O O O In", "tags": "0110000100011010001011010101101001010110101110000001011100011110110101012221211111212112122112121111211222211121222122222222121122211122112211111111111111111111111111", "positions_angstrom": [[4.136, 7.156, 6.297], [8.185, 9.687, 12.836], [6.576, 1.505, 9.508], [8.192, 3.64, 8.616], [0.783, 10.255, 5.949], [3.46, 0.611, 8.981], [5.888, 6.121, 8.516], [6.606, 7.96, 15.03], [10.328, 5.417, 7.894], [1.398, 2.364, 6.443], [1.23, 7.497, 5.868], [5.719, 7.508, 18.844], [8.358, 8.922, 11.394], [1.045, 3.868, 6.019], [3.285, 2.667, 10.431], [9.166, 0.664, 8.814], [3.33, 0.616, 7.374], [4.938, 7.411, 8.913], [5.106, 8.514, 15.112], [4.761, 0.127, 6.835], [3.766, 3.432, 15.901], [6.78, 6.386, 14.531], [5.347, 4.935, 7.494], [3.749, 0.369, 11.51], [4.253, 4.158, 8.403], [7.151, 0.39, 12.555], [7.31, 9.97, 7.05], [1.543, 6.542, 9.731], [8.951, 7.413, 11.201], [4.71, 5.647, 6.178], [7.201, 2.969, 9.845], [0.608, 2.029, 7.824], [0.932, 1.259, 5.314], [1.251, 0.747, 10.158], [3.703, 7.352, 7.856], [3.521, 5.094, 10.792], [5.804, 9.42, 7.118], [5.851, 3.796, 10.343], [2.674, 6.33, 13.701], [8.168, 1.87, 6.669], [0.066, 1.482, 9.249], [9.794, 10.191, 6.546], [10.449, 2.11, 12.836], [4.464, 7.867, 17.878], [1.003, 4.109, 16.342], [0.265, 6.257, 5.425], [1.03, 7.616, 7.498], [5.348, 8.243, 6.05], [2.071, 10.156, 6.967], [5.714, 8.797, 8.622], [7.937, 3.423, 7.042], [10.336, 2.761, 10.22], [8.584, 0.428, 7.292], [2.858, 1.097, 10.363], [4.244, 3.906, 10.005], [2.835, 6.556, 10.719], [6.418, 3.913, 6.865], [10.377, 4.962, 6.332], [2.784, 7.264, 5.44], [7.741, 6.323, 11.282], [4.143, 7.486, 10.311], [8.065, 2.842, 11.229], [1.38, 5.32, 13.897], [0.256, 6.779, 8.663], [2.271, 3.026, 16.152], [7.528, 8.745, 13.978], [2.973, 2.084, 6.744], [9.626, 7.359, 9.68], [0.846, 8.879, 5.098], [2.442, 7.003, 12.223], [8.918, 4.305, 6.087], [9.637, 2.924, 11.66], [3.507, 0.388, 23.838], [10.126, 7.386, 22.374], [5.993, 2.136, 22.074], [8.474, 5.492, 19.829], [5.99, 5.635, 22.082], [7.067, 0.256, 16.583], [2.136, 0.375, 19.594], [7.258, 3.897, 20.002], [9.216, 5.07, 18.0], [9.03, 2.772, 15.136], [0.741, 9.134, 22.082], [10.268, 0.464, 16.143], [0.739, 5.637, 22.088], [0.524, 7.593, 18.304], [2.026, 2.239, 17.608], [2.214, 2.137, 23.466], [5.95, 0.522, 18.216], [8.755, 3.885, 23.843], [8.716, 2.141, 21.879], [2.253, 10.146, 14.947], [10.172, 7.174, 16.51], [3.469, 2.143, 21.882], [7.328, 0.542, 19.79], [10.126, 3.886, 22.371], [3.359, 2.073, 19.728], [2.06, 3.697, 19.783], [0.575, 3.866, 18.383], [8.501, 2.182, 19.79], [5.991, 9.135, 22.079], [4.622, 0.314, 20.167], [9.532, 7.343, 20.005], [3.467, 9.134, 21.886], [3.504, 3.885, 23.841], [8.713, 5.635, 21.886], [2.212, 5.635, 23.471], [3.353, 9.187, 19.42], [4.168, 10.264, 17.559], [8.534, 9.376, 19.823], [2.212, 9.134, 23.47], [8.539, 1.561, 16.552], [8.755, 0.388, 23.833], [8.754, 7.386, 23.844], [7.461, 9.134, 23.467], [2.147, 7.601, 19.824], [10.129, 0.386, 22.366], [6.314, 3.884, 23.892], [3.464, 5.635, 21.884], [7.463, 2.137, 23.463], [3.504, 7.385, 23.839], [4.879, 0.386, 22.368], [6.316, 0.388, 23.892], [1.064, 3.884, 23.898], [3.042, 5.609, 19.742], [7.461, 5.634, 23.469], [7.33, 7.759, 16.483], [5.776, 4.028, 18.514], [1.066, 0.387, 23.892], [1.064, 7.388, 23.902], [6.313, 7.386, 23.895], [4.216, 5.257, 18.25], [9.838, 2.099, 18.182], [9.779, 0.478, 20.31], [4.876, 3.885, 22.367], [8.715, 9.132, 21.884], [7.305, 2.358, 18.022], [4.787, 7.369, 20.223], [0.741, 2.138, 22.079], [4.876, 7.384, 22.368], [6.549, 4.627, 16.633], [0.058, 3.792, 14.308], [6.783, 6.231, 18.809], [4.57, 3.867, 20.309], [5.755, 0.595, 11.148], [1.586, 2.358, 14.794], [0.632, 0.545, 14.349], [9.198, 5.405, 14.757], [9.832, 9.31, 18.35], [4.101, 5.719, 13.864], [8.13, 5.942, 16.434], [6.566, 3.96, 13.446], [9.787, 7.105, 12.582], [9.665, 10.022, 13.446], [6.669, 8.838, 18.983], [5.263, 4.484, 14.935], [4.806, 2.252, 18.332], [0.135, 7.114, 14.482], [7.829, 5.316, 13.016], [1.919, 8.945, 17.651], [3.442, 8.97, 16.089], [9.864, 3.915, 20.202], [9.66, 4.348, 12.457], [1.299, 5.718, 18.54], [2.266, 7.477, 14.835], [0.758, 0.373, 18.048]]}, "structure_after_r2SCAN": {"cell_angstrom": [10.5, 10.5, 29.0], "elements": "Si Si O O Si O O Si O Si Si Si O O O O Si Si O O O O Si O O O O O Si O Si O O O O O Si O Si O Si O O O O O O O O O Si O Si Si Si Si O Si O O O O O Si Si O O O O O O Si O Hf O Hf O O O O O O O O O Hf O Hf Hf O O O O O O Hf Hf O Hf Hf O O O O O O Hf Hf O Hf Hf Hf O O Hf O Hf O O Hf O Hf O O Hf Hf O Hf O O O O O O Hf O O O O Hf O Hf O O In O Zr O O O Zr O O O O In O In Zr O Zr O O O O In", "tags": "0110000100011010001011010101101001010110101110000001011100011110110101012221211111212112122112121111211222211121222122222222121122211122112211111111111111111111111111", "positions_angstrom": [[4.136, 7.156, 6.297], [8.043, 9.706, 12.612], [6.452, 1.499, 9.313], [8.192, 3.64, 8.616], [0.783, 10.255, 5.949], [3.46, 0.611, 8.981], [5.888, 6.121, 8.516], [6.275, 8.08, 14.711], [10.328, 5.417, 7.894], [1.398, 2.364, 6.443], [1.23, 7.497, 5.868], [5.301, 7.657, 18.483], [8.085, 8.973, 11.138], [1.045, 3.868, 6.019], [3.22, 2.695, 10.402], [9.166, 0.664, 8.814], [3.33, 0.616, 7.374], [4.938, 7.411, 8.913], [4.798, 8.699, 14.714], [4.761, 0.127, 6.835], [3.488, 3.445, 15.655], [6.463, 6.523, 14.176], [5.347, 4.935, 7.494], [3.71, 0.388, 11.484], [4.253, 4.158, 8.403], [7.076, 0.468, 12.395], [7.31, 9.97, 7.05], [1.511, 6.525, 9.713], [8.7, 7.467, 10.948], [4.71, 5.647, 6.178], [7.105, 2.924, 9.733], [0.608, 2.029, 7.824], [0.932, 1.259, 5.314], [1.215, 0.775, 10.162], [3.703, 7.352, 7.856], [3.501, 5.123, 10.8], [5.804, 9.42, 7.118], [5.81, 3.779, 10.307], [2.329, 6.477, 13.621], [8.168, 1.87, 6.669], [0.045, 1.502, 9.236], [9.794, 10.191, 6.546], [10.193, 2.162, 12.719], [4.07, 7.97, 17.483], [0.728, 4.251, 16.084], [0.265, 6.257, 5.425], [1.03, 7.616, 7.498], [5.348, 8.243, 6.05], [2.071, 10.156, 6.967], [5.714, 8.797, 8.622], [7.937, 3.423, 7.042], [10.292, 2.817, 10.143], [8.584, 0.428, 7.292], [2.821, 1.118, 10.348], [4.202, 3.921, 10.001], [2.804, 6.585, 10.691], [6.418, 3.913, 6.865], [10.377, 4.962, 6.332], [2.784, 7.264, 5.44], [7.476, 6.392, 10.98], [4.125, 7.503, 10.3], [7.942, 2.685, 11.096], [1.021, 5.49, 13.687], [0.256, 6.779, 8.663], [1.972, 3.128, 15.917], [7.373, 8.82, 13.787], [2.973, 2.084, 6.744], [9.55, 7.41, 9.538], [0.846, 8.879, 5.098], [2.315, 7.122, 12.122], [8.918, 4.305, 6.087], [9.466, 2.961, 11.508], [3.049, 0.55, 23.489], [9.669, 7.547, 22.025], [5.535, 2.298, 21.725], [8.036, 5.642, 19.491], [5.532, 5.797, 21.732], [6.672, 0.395, 16.247], [1.714, 0.512, 19.303], [6.826, 4.044, 19.656], [8.811, 5.195, 17.684], [8.643, 2.995, 14.91], [0.283, 9.296, 21.733], [9.916, 0.613, 15.805], [0.281, 5.798, 21.738], [0.127, 7.764, 18.002], [1.673, 2.354, 17.361], [1.756, 2.298, 23.117], [5.559, 0.671, 17.88], [8.297, 4.046, 23.494], [8.258, 2.303, 21.53], [2.07, 10.344, 14.67], [9.737, 7.319, 16.232], [3.011, 2.305, 21.533], [6.9, 0.693, 19.464], [9.668, 4.048, 22.022], [2.929, 2.216, 19.39], [1.627, 3.852, 19.482], [0.169, 4.023, 18.09], [8.075, 2.335, 19.441], [5.533, 9.297, 21.73], [4.193, 0.476, 19.847], [9.101, 7.499, 19.667], [3.009, 9.296, 21.536], [3.047, 4.047, 23.492], [8.255, 5.797, 21.537], [1.755, 5.796, 23.122], [2.941, 9.356, 19.103], [3.779, 10.391, 17.278], [8.099, 9.522, 19.479], [1.754, 9.296, 23.12], [8.162, 1.685, 16.224], [8.297, 0.55, 23.484], [8.296, 7.548, 23.495], [7.004, 9.296, 23.118], [1.731, 7.763, 19.489], [9.672, 0.548, 22.017], [5.856, 4.046, 23.543], [3.006, 5.797, 21.535], [7.006, 2.298, 23.114], [3.046, 7.547, 23.49], [4.421, 0.548, 22.019], [5.858, 0.55, 23.543], [0.606, 4.046, 23.549], [2.625, 5.756, 19.394], [7.004, 5.796, 23.12], [6.879, 7.843, 16.209], [5.347, 4.166, 18.178], [0.608, 0.549, 23.543], [0.606, 7.55, 23.553], [5.856, 7.548, 23.546], [3.778, 5.387, 17.886], [9.448, 2.243, 17.849], [9.344, 0.628, 19.952], [4.418, 4.047, 22.018], [8.258, 9.294, 21.535], [6.916, 2.491, 17.676], [4.357, 7.538, 19.857], [0.284, 2.299, 21.73], [4.418, 7.545, 22.019], [6.188, 4.751, 16.333], [-0.248, 3.919, 14.125], [6.355, 6.38, 18.504], [4.129, 4.05, 19.957], [5.683, 0.542, 10.963], [1.279, 2.482, 14.573], [0.41, 0.63, 14.085], [8.862, 5.538, 14.48], [9.4, 9.464, 18.008], [3.735, 5.903, 13.97], [7.758, 6.067, 16.121], [6.249, 4.053, 13.15], [9.474, 7.145, 12.334], [9.576, 9.914, 13.161], [6.23, 8.997, 18.639], [4.95, 4.489, 14.651], [4.413, 2.385, 18.037], [-0.269, 7.318, 14.226], [7.533, 5.404, 12.736], [1.516, 9.116, 17.327], [3.148, 9.077, 15.786], [9.426, 4.065, 19.87], [9.39, 4.407, 12.237], [0.872, 5.877, 18.232], [1.84, 7.669, 14.664], [0.348, 0.51, 17.745]]}, "run_times": ["melt and quench of 2 cells with the learned potential PET-MAD, 64 runs (166 atoms): 2,356 to 4,833 s each on 4 vCPUs (AMD EPYC, Intel Xeon).", "r²SCAN relaxation, 128 runs (166 atoms): 92 to 1,070 s each on 16 vCPUs (AMD EPYC, Intel Xeon).", "HSE06 single point, 4 runs (166 atoms): 469 to 972 s each on 16 vCPUs (AMD EPYC, Intel Xeon)."]}